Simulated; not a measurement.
{"formula": "Bi7O5F11", "space_group": "C2", "property": "the gap in a hybrid whose exact exchange follows the crystal's screening at every distance", "method": {"name": "a range-separated dielectric-dependent hybrid, starting from the crystal as relaxed in r²SCAN", "program": "dft", "run_in": "DD-RSH-CAM with spin–orbit coupling", "in_general": "DD-RSH-CAM (Chen et al., 2018, Phys. Rev. Materials 2, 073803) has full exact exchange at short range, and at long range a share 1/ε∞, by r²SCAN. Elements beyond Ni bring spin–orbit coupling, except beside some lanthanides. Zero-point motion is omitted. On 37 semiconductors without O or Cu, at measured cells, its mean error was 0.16 eV, and plain HSE06's 0.22. Many oxides' gaps are 0.5 to 1 eV too wide. The DFT code gives the permittivity, the screening and the levels. Our own scripts fit the range, and find the band edges, taking levels between the k-mesh's points from a like hybrid of shorter range."}, "notes": ["The DFT code calculated the crystal as relaxed in r²SCAN, with no atom moved, and made its orbitals self-consistent in the dielectric-dependent hybrid DD-RSH-CAM. Here its share of exact exchange falls from 100% at short range to 25.3% at long range, and the rest is PBE's. The share is half way down when two electrons are 0.36 Å apart."], "values": {"band_gap_by_DD-RSH-CAM_in_eV": 5.98, "excess_of_the_least_direct_gap_over_the_band_gap_by_DD-RSH-CAM_in_eV": 0.03, "electronic_permittivity_by_r²SCAN": 3.95, "inverse_range_of_the_screening_in_Å⁻¹": 1.33}, "structure": {"cell": {"a": 13.547, "b": 5.536, "c": 9.178, "beta": 95.73}, "sites": [["Bi", "2a", 0, 0, 0], ["Bi", "4c", 0.0693, 0.6078, 0.7119], ["Bi", "4c", 0.1251, 0.0232, 0.4206], ["Bi", "4c", 0.193, 0.5953, 0.1392], ["O", "2b", 0, 0.8096, 0.5], ["O", "4c", 0.0573, 0.8233, 0.2257], ["O", "4c", 0.107, 0.7295, 0.9499], ["F", "2b", 0, 0.3037, 0.5], ["F", "4c", 0.0578, 0.3321, 0.2169], ["F", "4c", 0.1418, 0.972, 0.6918], ["F", "4c", 0.179, 0.2434, 0.981], ["F", "4c", 0.1894, 0.6587, 0.4643], ["F", "4c", 0.2439, 0.9671, 0.2419]], "relaxed_in": "r²SCAN", "starting_structure": "a measured one from the Crystallography Open Database"}, "notes_on_the_results": {"notes": ["The share at long range is the inverse of the electronic permittivity, which by perturbation theory in r²SCAN is 3.95, the mean of the principal values 3.67, 3.93 and 4.24.", "The inverse range, μ = 1.33 Å⁻¹, is fitted to the screening, as calculated at 1446 wavevectors in the random-phase approximation on r²SCAN's bands.", "Band gap in DD-RSH-CAM, with spin–orbit coupling: 5.98 eV, indirect, from a point near k = (0.75, 0, 0.33) to a point near k = (0.83, 0, −0.33). At their nearest, the two edges' k-points lie 0.19 Å⁻¹ apart. The least direct gap is 6.01 eV, at the zone-boundary point k = (1, 0, 0). Without the coupling the band gap is 6.51 eV, and direct. The change that the coupling makes was found on a coarser k-mesh. Here k is in the reciprocal axes of the conventional cell."]}, "run_times": {"this_calculation": ["r²SCAN DFPT permittivity and Born charges with their ground state (23 atoms, 30 k-points, further k-points of its own for the field's response): 25 s on 16 vCPUs (AMD EPYC).", "RPA@r²SCAN dielectric matrix at one q-point with its ground state (23 atoms, 3 k-points, 1,429 empty bands, 150 eV screening cutoff): 64 s on 16 vCPUs (AMD EPYC).", "DD-RSH-CAM single point, 2 runs (23 atoms): 82 s (15 k-points) and 86 s (24 k-points) on 16 vCPUs.", "DD-RSH-CAM's screened stand-in single point with band energies, 2 runs (23 atoms): 2.6 min (15 k-points, bands at 8 k-points) and 2.6 min (24 k-points, bands at 6 k-points) on 16 vCPUs (AMD EPYC).", "DD-RSH-CAM+SOC single point (23 atoms, 15 k-points): 8.0 min on 16 vCPUs (AMD EPYC).", "DD-RSH-CAM's screened stand-in+SOC single point with band energies (23 atoms, 15 k-points, bands at 4 k-points): 7.8 min on 32 vCPUs (Intel Xeon).", "Together these used 8.8 vCPU-hours."]}}